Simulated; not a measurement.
{"formula": "Mg3Ag4Al2", "space_group": "C2/m", "property": "Bader charges", "method": {"name": "r²SCAN, with Bader's analysis of the density", "program": "our DFT code", "known_error": "In our tests on over 100 crystals, our DFT code's and VASP's mean charges of an element differed by 0.01 e in the median, and by about 0.3 e at most, in perchlorates, where our DFT code's match a calculation with all the electrons."}, "notes": ["Sites are numbered by element in the order of the structure's list, and are given only where an element's atoms differ by 0.05 e or more.", "A Bader charge is not an oxidation state: in a salt it's usually smaller, and in an alloy it also counts how the atoms share the space.", "Our own script averages the atoms' charges, and gives any maximum of the density on a bond between two like atoms of a non-metal or metalloid to those atoms.", "Electrons between the atoms, as in an electride, count as an atom's unless the density has a maximum there."], "values": {"mean_charges_e": {"Mg": 1.57, "Ag": -1.49, "Al": 0.63}, "charges_of_unlike_sites_e": {"Ag1": -1.47, "Ag2": -1.52}, "mean_basin_volumes_Å3": {"Mg": 6.3, "Ag": 27.9, "Al": 15.3}}, "structure": {"cell": {"a": 8.244, "b": 4.544, "c": 8.634, "beta": 95.39}, "sites": [["Mg", "2a", 0, 0, 0], ["Mg", "4i", 0.3728, 0, 0.2291], ["Ag", "4i", 0.0536, 0, 0.3399], ["Ag", "4i", 0.3131, 0, 0.8952], ["Al", "4i", 0.2681, 0, 0.5908]], "relaxed_in": "r²SCAN", "starting_structure": "a calculated one from the Alexandria database"}, "ground_state": {"method": "r²SCAN", "program": "our DFT code", "energy_above_hull_meV_per_atom": 32, "magnetic_order": "none"}, "run_times": {"this_property": ["Our DFT code, r²SCAN single point with Bader charges (9 atoms, 576 k-points): 13 s on 16 vCPUs (AMD EPYC)."]}}